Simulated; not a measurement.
{"formula": "Zr2Pd3Cu4", "space_group": "C2/m", "property": "electric field gradients and quadrupole couplings", "method": {"name": "r²SCAN", "program": "our DFT code", "known_error": "In our tests on 74 crystals, 83 quadrupole couplings of various elements lay typically 10% from the measured ones, and within 25% four times in five, though small ones can be far off."}, "notes": ["The gradients are for atoms at rest. Vzz is the tensor's principal value of largest size. A coupling is the size of eQVzz/h, for the isotope's tabulated quadrupole moment Q (Stone, IAEA, INDC(NDS)-0833, 2021). A site's number counts its element's sites in the structure's order."], "caution": "Some of these results are doubtful; see the notes after them.", "structure": {"cell": {"a": 8.837, "b": 3.859, "c": 8.331, "beta": 109.72}, "sites": [["Zr", "4i", 0.3314, 0, 0.7733], ["Pd", "2a", 0, 0, 0], ["Pd", "4i", 0.3355, 0, 0.436], ["Cu", "4i", 0.0016, 0, 0.6637], ["Cu", "4i", 0.3345, 0, 0.1082]], "relaxed_in": "r²SCAN", "starting_structure": "a calculated one from the Alexandria database"}, "values": {"sites": {"Zr": {"Vzz_1e21_V_per_m2": 4.07, "asymmetry": 0.12, "isotope": "91Zr", "quadrupole_coupling_size_MHz": 17.3, "highest_NQR_line_MHz": 5.18}, "Pd1": {"Vzz_1e21_V_per_m2": -11.4, "asymmetry": 0.72, "isotope": "105Pd", "quadrupole_coupling_size_MHz": 182, "highest_NQR_line_MHz": 50.4}, "Pd2": {"Vzz_1e21_V_per_m2": -7.12, "asymmetry": 0.22, "isotope": "105Pd", "quadrupole_coupling_size_MHz": 114, "highest_NQR_line_MHz": 33.8}, "Cu1": {"Vzz_1e21_V_per_m2": 0.92, "asymmetry": 0.23, "Vzz_axis": "along its bonds to Pd and Zr", "isotope": "63Cu", "quadrupole_coupling_size_MHz": 4.88, "highest_NQR_line_MHz": 2.46}, "Cu2": {"Vzz_1e21_V_per_m2": -1.83, "asymmetry": 0.07, "Vzz_axis": "at 73° to its shortest bond (to Cu)", "isotope": "63Cu", "quadrupole_coupling_size_MHz": 9.76, "highest_NQR_line_MHz": 4.88}}}, "ground_state": {"method": "r²SCAN", "program": "our DFT code", "energy_above_hull_meV_per_atom": 102, "magnetic_order": "none"}, "notes_on_the_results": {"notes": ["By Löwdin's projections, Cu1's d orbitals hold 9.72 electrons, and dxy + dx²−y² − (dxz + dyz)/2 − dz² is +0.03, with z along the axis of Vzz; Cu2's d orbitals hold 9.70 electrons, and dxy + dx²−y² − (dxz + dyz)/2 − dz² is 0.00, with z along the axis of Vzz. These counts move charge from anions to cations, so they compare only between sites with like neighbours, and to about 0.03 electron. A positive imbalance makes Vzz more positive, but uneven p orbitals, which aren't counted, often outweigh it.", "The gradient at Pd1 and Pd2 is what is left of large parts that cancel. In our repeats of gradients over 0.3 × 10²¹ V/m² that passed our other checks, our DFT code's and VASP's sizes differed by over a quarter at 3 of 36 sites of Pd and 12 of 55 of Pt.", "At Zr, Pd1 and Pd2, a coarser mesh of k-points may change the gradient by up to a quarter, or by 0.04 × 10²¹ V/m² where it is small."]}, "run_times": {"this_property": ["Our DFT code, r²SCAN single point with electric field gradients, 2 runs (9 atoms): 37 s (1,512 k-points) and 82 s (3,267 k-points) on 16 vCPUs (Intel Xeon).", "Our DFT code, r²SCAN single point (9 atoms, 675 k-points): 20 s on 16 vCPUs (Intel Xeon).", "Together these used 37 vCPU-minutes."]}}